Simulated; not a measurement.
{"formula": "InS", "space_group": "Pnnm", "property": "phonon-limited carrier mobility", "of": {"carriers": "holes"}, "method": {"name": "Iterated Boltzmann equation with all phonons and electron–phonon matrix elements in PBEsol at the structure given, dipoles and quadrupoles included, on bands that our own script fitted to HSE06's, without spin–orbit coupling", "program": "ABINIT 10.8.3, and our DFT code for HSE06's bands", "known_error": "It leaves out defects, dopants and two-phonon scattering, and in our tests on ten mobilities it gave 0.7 to 3.2 times the measured value, and typically 1.7 times."}, "notes": ["The conductivity mass is the harmonic mean over three axes.", "Values without an axis are means over directions.", "The remaining notes are on the crystal's structure and ground state.", "The gap in r²SCAN is typically 20 to 30% too narrow, by our tests."], "caution": "Some of these results are doubtful; see the notes after them.", "structure": {"cell": {"a": 4.707, "b": 10.658, "c": 3.963}, "sites": [["In", "4g", 0.124, 0.1194, 0], ["S", "4g", 0.042, 0.6553, 0]], "relaxed_in": "r²SCAN", "starting_structure": "a calculated one from the Materials Project"}, "values": {"drift_mobility_300K_cm2_per_V_s": 72, "drift_mobility_by_axis_300K_cm2_per_V_s": {"a": 97, "b": 46, "c": 72}, "weighted_mobility_300K_cm2_per_V_s": 76, "diffusion_coefficient_300K_cm2_per_s": 1.9, "momentum_relaxation_time_300K_fs": 24, "acoustic_branches_share_of_resistance_to_nearest_5_percent": null, "conductivity_mass_300K_in_electron_masses": 0.59, "conductivity_mass_by_axis_300K_in_electron_masses": {"a": 0.36, "b": 1.2, "c": 0.68}, "density_of_states_mass_of_all_valleys_300K_in_electron_masses": 1.0, "effective_density_of_states_300K_1e19_per_cm3": 2.7, "modelled_seebeck_coefficient_at_1e18_per_cm3_300K_microvolt_per_K": 450, "modelled_highest_power_factor_300K_microwatt_per_cm_K2": 8.7, "electronic_permittivity": 7.7, "static_permittivity": 14.0, "highest_phonon_energy_meV": 40}, "ground_state": {"method": "r²SCAN", "program": "our DFT code", "energy_above_hull_meV_per_atom": 0, "magnetic_order": "none"}, "notes_on_the_results": {"notes": ["The mobility isn't shown to be converged with the carriers' mesh of wavevectors.", "The holes lie in two valleys near k = (0.34, 0, 0) in the cell's reciprocal vectors. The band's next maximum is 0.33 eV further from the gap, in two valleys near k = (0, 0.25, 0) in the cell's reciprocal vectors. The valleys' places and number are PBEsol's.", "The acoustic phonons (the three lowest branches) cause about 5% of the resistance, as found by a run with them alone.", "The permittivities are PBEsol's, with its gap widened by 0.86 eV, as much as HSE06 widens it between PBEsol's edges. 1/ε∞ − 1/ε₀, together with the polar phonons' energy, sets how strongly those of long wavelength scatter. At shorter wavelengths the scattering keeps more of PBEsol's own screening.", "The Seebeck coefficient and the power factor are from a model with these carriers alone, in which the conductivity is a power of the energy, fitted to the Boltzmann equation's solution. The power factor is the highest within the doping that the model covers, at about 3 × 10¹⁹ per cm³. The model leaves out scattering by dopants, screening by their carriers, and phonon drag. In our tests on 19 samples of seven crystals, within the doping that it covers, it gave 0.3 to 1.4 times the measured Seebeck coefficients, and typically 0.8 times. It gave 1.2 to 6 times four measured power factors.", "With PBEsol's own bands (conductivity mass 0.61 mₑ) and electronic permittivity (9.2), the mobility would be about the same. With a third as many wavevectors for the carriers, the mobility is 31% higher, so the value isn't converged. That is for the mean. The coarser mesh gives 130 along a, 59 along b and 92 along c, so the mobility isn't converged in any direction. That coarser mesh, or one like it, gave the acoustic phonons' share and the values on PBEsol's own bands, which may be far off, so the share isn't among the values.", "The remaining notes are on the crystal's structure and ground state.", "The crystal's relaxation began in space group P2_1/c with 8 atoms in the primitive cell, and ended within 0.03 Å of the higher symmetry of space group Pnnm."]}, "run_times": {"this_property": ["ABINIT, PBEsol search for band valleys with its ground state (8 atoms): 4.1 min on 32 vCPUs (AMD EPYC).", "ABINIT, PBEsol DFPT electron–phonon coupling with its ground state and iterative Boltzmann mobilities (8 atoms, 32-point q-mesh, k-meshes up to 44×10×40 near the band edge): 35 min on 60 vCPUs (AMD EPYC)."]}}